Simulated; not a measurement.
{"formula": "GdNpO4", "space_group": "P4/mmm", "property": "relaxed structure and formation energy", "method": {"name": "r²SCAN", "program": "dft", "known_error": "On compounds of Pa to Cm in our tests, with or without rVV10, it missed over 50 measured formation enthalpies by 0.07 to 0.08 eV per atom and 147 volumes by 2.2% on average. Its competing phases and elements may have used any of our builds."}, "notes": ["A learned potential took the relaxation's first steps, and DFT finished it. No distortion of lower symmetry was looked for, except any that an order of spins or orbitals brings, so the crystal may be unstable against one.", "The values with spin–orbit coupling rest on a further run, with no atom moved and the spins started along c. All the others leave it out. With Pa to Cm we haven't tested the coupling's effect on the formation energy against measurement, and it can differ much between functionals and between programs.", "In our tests the cohesive energies of Th to Cm missed by up to 1 eV per atom.", "A partly filled 5f shell has several states in r²SCAN, and a calculation can end in one that is up to 0.1 eV per atom above the lowest, with another gap and another ranking of the magnetic orders.", "The moments on neptunium are the spins alone, without the orbital moment, which opposes the spin and is usually as large or larger. The real moments on neptunium, and their order, may be quite different, or they may vanish.", "Neptunium has no stable isotope, so this crystal is radioactive.", "Its two gaps alone don't show whether spin–orbit coupling has inverted the bands.", "With spin–orbit coupling a gap in r²SCAN is usually too narrow, unless the bands are inverted, so it needn't be nearer the real one than the gap without.", "r²SCAN can choose the wrong magnetic order, or give one to a crystal that really has none."], "caution": "Some of these results are doubtful; see the notes after them.", "structure": {"cell": {"a": 3.778, "c": 5.398}, "sites": [["Gd", "1a", 0, 0, 0], ["Np", "1d", 0.5, 0.5, 0.5], ["O", "4i", 0, 0.5, 0.2657]], "relaxed_in": "r²SCAN", "before_relaxation": {"source": "a calculated one, made by putting other elements into a structure from the Materials Project or the Crystallography Open Database and relaxing it with the learned potential PET-OMat", "space_group": "P4/mmm", "cell": {"a": 3.786, "c": 5.422}, "sites": [["Gd", "1a", 0, 0, 0], ["Np", "1d", 0.5, 0.5, 0.5], ["O", "4i", 0, 0.5, 0.2659]]}}, "values": {"formation_energy_eV_per_atom": -3.556, "energy_above_hull_meV_per_atom": 34, "cohesive_energy_eV_per_atom": 6.85, "band_gap_eV": 0.41, "gap_is_direct": false, "least_direct_gap_eV": 0.44, "density_g_per_cm3": 9.88, "volume_Å3_per_atom": 12.84, "magnetic_order": "ferromagnetic", "kind_of_order_is_decided_in_this_method": false, "net_moment_μB_per_formula_unit": 9.0, "formation_energy_with_spin_orbit_eV_per_atom": -3.577, "band_gap_with_spin_orbit_eV": 0.24, "dimensions_of_bonding": 3, "is_polar": false, "nearest_neighbours_Å": {"Np–O": 2.27, "Gd–O": 2.37}, "neighbours": {"Gd": "8 O at 2.37 Å [GdO₈ cube]", "Np": "8 O at 2.27 Å [NpO₈ cube]", "O": "2 Np at 2.27 Å and 2 Gd at 2.37 Å"}, "shortest_distances_of_other_pairs_Å": {"Gd–Gd": 3.78, "Np–Np": 3.78, "Gd–Np": 3.8}, "lowest_mixture_of_other_formulas": [{"formula": "Gd2NpO6", "space_group": "C2/c", "share_of_atoms": 0.6, "formation_energy_eV_per_atom": -3.504, "structure_is_by_analogy": true}, {"formula": "GdNp3O8", "space_group": "Cmmm", "share_of_atoms": 0.4, "formation_energy_eV_per_atom": -3.642, "structure_is_by_analogy": true}], "energy_above_that_mixture_meV_per_atom": 2}, "notes_on_the_results": {"notes": ["The hull is built from a list of measured and predicted phases of these elements, in the same method. Most of those were relaxed by a learned potential and then loosely by DFT, which in a few left the potential's cell as it was. Where a further search of such a phase's structure and magnetic order ended lower and lowers the hull, that result counts.", "Through its 8 O, Gd shares edges with 4 Gd and 8 Np. Through its 8 O, Np shares edges with 8 Gd and 4 Np.", "The formation energy is relative to ferromagnetic hcp Gd, α-Np and O₂ molecules.", "The crystal lies 34 meV per atom above another structure of this formula, one built by analogy with a form of GdPaO₄, in space group Fddd. That structure has a formation energy of −3.591 eV per atom and 13.1 Å³ per atom, and is listed with 12 atoms in its primitive cell. On its own mesh of k-points, that structure's gap is 0.9 eV in r²SCAN (a full calculation may find another magnetic order, and a gap that differs by about 1 eV).", "The magnetic order is undecided, since the lowest states are too close to rank with confidence.", "The band gap is indirect, from Γ to Z. Both edges of the gap belong to the majority spin. The least direct gap within one spin lies at Γ. r²SCAN puts the filled 5f levels of neptunium too high and the empty ones too low, so the real gap may be much wider than r²SCAN's, as it was by 1.5 to 2 eV in our tests of three dioxides."]}, "run_times": {"relaxation_and_ground_state": ["r²SCAN single point, 17 runs (spin-polarised): from 14 s (6 atoms, 108 k-points) to 6.1 min (24 atoms, 64 k-points, light settings) on 4 vCPUs, summing to 21 min.", "r²SCAN single point, 11 runs (spin-polarised): from 14 s (12 atoms, 128 k-points, light settings) to 79 s (24 atoms, 64 k-points, light settings) on 16 vCPUs, summing to 8.7 min.", "r²SCAN relaxation (6 atoms, 256 k-points, spin-polarised, 6 steps): 1.9 min on 4 vCPUs (Intel Xeon Platinum 8259CL).", "r²SCAN single point with band energies, 3 runs (6 atoms, spin-polarised): from 23 s (150 k-points, bands at 18 k-points) to 64 s (512 k-points, bands at 12 k-points) on 4 vCPUs, summing to 1.9 min.", "r²SCAN+SOC single point with band energies, 2 runs (6 atoms, 150 k-points): 57 s (bands at 18 k-points) and 1.8 min (with a search for the band edges over many further k-points) on 4 vCPUs (AMD EPYC).", "Together these used 4.2 vCPU-hours."]}}